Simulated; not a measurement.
{"formula": "CsTmZnTe3", "space_group": "Cmcm", "property": "the gap in a hybrid whose exact exchange follows the crystal's screening at every distance", "method": {"name": "a range-separated dielectric-dependent hybrid, starting from the crystal as relaxed in r²SCAN+rVV10", "program": "dft", "run_in": "DD-RSH-CAM", "in_general": "DD-RSH-CAM (Chen et al., 2018, Phys. Rev. Materials 2, 073803) has full exact exchange at short range, and at long range a share 1/ε∞, by r²SCAN. Elements beyond Ni bring spin–orbit coupling, except beside some lanthanides. Zero-point motion is omitted. On 37 semiconductors without O or Cu, at measured cells, its mean error was 0.16 eV, and plain HSE06's 0.22. Many oxides' gaps are 0.5 to 1 eV too wide. The DFT code gives the permittivity, the screening and the levels. Our own scripts fit the range, and find the band edges, taking levels between the k-mesh's points from a like hybrid of shorter range.", "caveats": ["Our PAW files hold the 4f electrons of Tm in the core, as those of a trivalent ion, so its 4f moments and levels are left out unless a method treats that shell by name."]}, "notes": ["The 4f electrons of Tm are held in the core, so this is the gap between the other bands, and any 4f level inside it is missed. The hybrid's stated error wasn't measured on such crystals."], "values": {"band_gap_by_DD-RSH-CAM_in_eV": 2.46, "excess_of_the_least_direct_gap_over_the_band_gap_by_DD-RSH-CAM_in_eV": 0.06, "electronic_permittivity_by_r²SCAN": 6.08, "inverse_range_of_the_screening_in_Å⁻¹": 1.16}, "structure": {"cell": {"a": 4.346, "b": 16.742, "c": 11.509}, "sites": [["Cs", "4c", 0, 0.2549, 0.25], ["Tm", "4a", 0, 0, 0], ["Zn", "4c", 0, 0.5401, 0.25], ["Te", "4c", 0, 0.9419, 0.25], ["Te", "8f", 0, 0.3784, 0.5547]], "relaxed_in": "r²SCAN+rVV10", "starting_structure": "a measured one from the Crystallography Open Database"}, "notes_on_the_results": {"notes": ["The DFT code calculated the crystal as relaxed in r²SCAN+rVV10, with no atom moved, and made its orbitals self-consistent in the dielectric-dependent hybrid DD-RSH-CAM. Here its share of exact exchange falls from 100% at short range to 16.5% at long range, and the rest is PBE's. The share is half way down when two electrons are 0.41 Å apart.", "The share at long range is the inverse of the electronic permittivity, which by perturbation theory in r²SCAN is 6.08, the mean of the principal values 4.79, 6.70 and 6.75.", "The inverse range, μ = 1.16 Å⁻¹, is fitted to the screening, as calculated at 1778 wavevectors in the random-phase approximation on r²SCAN's bands.", "Band gap in DD-RSH-CAM, without spin–orbit coupling: 2.46 eV, indirect, from Γ to the zone-boundary point k = (0, 1, 0). The least direct gap is 2.52 eV, at Γ. Here k is in the reciprocal axes of the conventional cell.", "The DFT code can't include spin–orbit coupling with that core, and with Te present the coupling may narrow the gap by some tenths of an eV or more."]}, "run_times": {"this_calculation": ["r²SCAN DFPT permittivity and Born charges with their ground state (12 atoms, 48 k-points, 768-point k-mesh for the field's response in a reduced basis): 4.7 min on 16 vCPUs (AMD EPYC).", "RPA@r²SCAN dielectric matrix at one q-point with its ground state (12 atoms, 3 k-points, 1,747 empty bands, 150 eV screening cutoff): 87 s on 16 vCPUs (AMD EPYC).", "DD-RSH-CAM single point (12 atoms, 24 k-points): 72 s on 16 vCPUs (AMD EPYC).", "DD-RSH-CAM's screened stand-in single point with band energies (12 atoms, 24 k-points, bands at 3 k-points): 93 s on 16 vCPUs (AMD EPYC).", "Together these used 2.4 vCPU-hours."]}}